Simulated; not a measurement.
{"step": "Al(CH2CHCH2)(N(CH3)2)* → Al(N(CH3)2)* + CH2CHCH2*", "face": "IrAl(110)", "about": "Part of a network of reactions for the thermal atomic layer deposition of IrAl on itself. The slab was cut from the crystal at rev-vdW-DF2's lattice (a = 3.006 Å), and is 6.5 Å thick, with its lowest 50% of atoms held and Al and Ir outermost. In rev-vdW-DF2 it had the lowest surface energy, by only 1 to 3%, of 8 endings of 5 low-index faces that aren't polar, each in its smallest cell, at chemical potentials midway between those of the film's equilibria with its two neighbouring solids. In rev-vdW-DF2's tests of this slab with Cl, CO and an adatom, a finer k-mesh than the energies' moved an energy of adsorption by up to 0.04 eV (2.2%), a wider cell (where the site was the same) by 0.02 eV (1.0%), and more held layers by 0.08 eV (4.1%), where the percentages are of those energies' mean size.", "method": "Plane-wave PAW DFT in our DFT code. rev-vdW-DF2 made the structures and vibrations, from starts that learned potentials proposed, and r²SCAN+rVV10, optB88-vdW and RPBE are single points on those structures. optB88-vdW is close kin to rev-vdW-DF2, so their agreement shows little, and RPBE has no dispersion, so it binds large fragments too weakly. A star marks what is adsorbed. Each fragment is alone in its cell on a clean face, where a film that grows is crowded and rough. Energies are electronic, with no zero-point energy unless they say so. The slab is Al32Ir32, with its lowest 32 atoms held, in a cell of 1.02 nm² by 25 Å, with a dipole correction. Its k-mesh is 2×2 shifted for structures and 3×3 for energies, which are extrapolated from a Gaussian smearing of 0.2 eV. Each energy had a search for lower electronic states. rev-vdW-DF2's also tested for a magnet, and the other methods have spin only where it found one. Wavenumbers are with the slab held still, so by the reduced mass the stretch of a bond to one of its atoms is too low, by up to about half where that atom is much the lighter. Reactants and products are each at their lowest found, and apart, from runs that aren't among those timed here. Atoms count as bonded within 1.22 times the sum of their covalent radii plus 0.1 Å, and hollows of different stacking aren't told apart.", "search": "The learned potential PET-MAD began 32 scans, and refined the lowest, which it also tried at 24 other places. Another learned potential climbed from 32 copies of the lowest tops. DFT tried 1 of the lowest paths, and a lower one may exist. Moves between sites and conformers are taken to be faster than the step. One calculator jumped between all these structures, which is the likely cause of any warning on its trajectory's energy.", "known_errors": ["Against 15 barriers of small molecules on Ru, Rh, Ir and NiAl, derived from measurements (three are those of functionals that match molecular beams, one of them RPBE), the mean absolute error was 0.41 eV (46% of the mean size) in rev-vdW-DF2, 0.50 (55%) in r²SCAN+rVV10, 0.35 (39%) in optB88-vdW and 0.16 (18%) in RPBE. On average rev-vdW-DF2 put the 7 from the gas 0.56 eV (77%) too low, the 5 splittings on the surface 0.29 eV (31%) too low and the 3 recombinations 0.28 eV (22%) too high. In rev-vdW-DF2, 29 differences between them of over 0.2 eV (0.87 on average) were 58% off, and 86% had the right sign. So rev-vdW-DF2 missed our pass mark (0.2 eV and 25%, with differences under 50% off and 85% right in sign). RPBE met it. Trends between faces are barely tested. No measured case had a halogen, a precursor or a large ligand, or was on Mo or a silicide.", "In all 26 whole reactions that were checked against tabulated enthalpies (of metal halides, carbonyls and RuO₄), all four methods put the way from the gaseous precursor to the film too far uphill, by a mean 1.6 to 1.9 eV a molecule (47% to 57% of the mean size). Their spread doesn't show this error, and how it's shared among the steps is unknown.", "A random 162 steps were searched again on PET-MAD alone, about three times as hard and from another seed. In rev-vdW-DF2 its top was over 0.1 eV lower (about 14% of a typical barrier) in 24, and that much higher in 11. Only 10 of the lower ones were converged saddles that lead to the products, and those were at most 0.5 eV lower.", "As a test of the program alone, VASP made r²SCAN+rVV10 single points on the same structures for 1099 steps of smaller fragments without spin. Its barriers differed from our DFT code's by a mean 0.004 eV (0.6% of their mean size), and by at most 0.03."], "outcome": "The top is a saddle that was converged on DFT's forces, with a negative curvature along its mode. DFT relaxations from its two sides gave the structures before and after it. Those could stop at 0.05 eV/Å, so either may be a shelf and no true minimum.", "top_above_the_reactants_eV": {"rev-vdW-DF2": 0.47, "r²SCAN+rVV10": 0.4, "optB88-vdW": 0.55, "RPBE": 0.28, "range": "0.27 eV, 64% of their mean size (0.15 eV without RPBE)"}, "reaction_energy_eV": {"rev-vdW-DF2": -0.38, "r²SCAN+rVV10": -0.48, "optB88-vdW": -0.26, "RPBE": -0.71, "range": "0.45 eV, 98% of their mean size (0.22 eV without RPBE)", "signs": "agree"}, "rates": {"about": "By transition-state theory, at kT/h over the highest in free energy of the top and the two sides, with no tunnelling, diffusion or count of equivalent paths. Where two fragments meet, a constant is per site, and is to be multiplied by both coverages. The adsorbate's atoms vibrate harmonically on a rigid slab, with imaginary modes and those under 50 cm⁻¹ raised to that, which understates the entropy of what is loosely bound.", "°C": [200, 300, 400], "forward": {"rev-vdW-DF2_zero_point_change_to_the_top_eV": -0.04, "rev-vdW-DF2_prefactor_over_the_top_at_300_°C_per_s": "7.9e+13", "log10_rate_constant_per_s": {"rev-vdW-DF2": [9.3, 10.1, 10.7], "r²SCAN+rVV10": [10.0, 10.7, 11.3], "optB88-vdW": [8.5, 9.5, 10.2], "RPBE": [11.3, 11.8, 12.2], "range": [2.8, 2.3, 2.0], "range_without_RPBE": [1.5, 1.2, 1.1]}}, "backward": {"rev-vdW-DF2_zero_point_change_to_the_top_eV": -0.05, "rev-vdW-DF2_prefactor_over_the_top_at_300_°C_per_s": "2.6e+12", "log10_rate_constant_per_s": {"rev-vdW-DF2": [3.9, 5.4, 6.5], "r²SCAN+rVV10": [3.5, 5.1, 6.2], "optB88-vdW": [4.3, 5.8, 6.8], "RPBE": [2.4, 4.2, 5.4], "range": [1.9, 1.6, 1.4], "range_without_RPBE": [0.8, 0.7, 0.6]}}}, "in_rev-vdW-DF2": {"apart": {"Al(CH2CHCH2)(N(CH3)2)*": "Al to 2 Al and 2 Ir; C to 1 Ir (×2); N to 1 Al", "Al(N(CH3)2)*": "Al to 2 Al and 2 Ir", "CH2CHCH2*": "C to 1 Ir (×3)"}, "along_the_path": {"before": {"eV_against_the_top_on_the_structures_mesh": -0.22, "parting_Al1–C2_Å": 2.12, "bonded": "Al to 2 Al and 2 Ir; C to 1 Al; C to 1 Ir (×2)"}, "top": {"eV_against_the_top_on_the_structures_mesh": 0.0, "parting_Al1–C2_Å": 3.01, "bonded": "Al to 2 Al and 2 Ir; C to 1 Al; C to 1 Ir (×2)"}, "after": {"eV_against_the_top_on_the_structures_mesh": -0.8, "parting_Al1–C2_Å": 4.15, "bonded": "Al to 2 Al and 2 Ir; C to 1 Ir (×3)"}}, "at_the_top": {"bonds_to_the_slab_Å": {"Al1–Ir(s)": [2.45, 2.46], "Al1–Al(s)": [2.79, 2.82], "C2–Al(s)": [2.13], "C5–Ir(s)": [2.25], "C7–Ir(s)": [2.21]}, "own_bonds_Å": {"C2–C5": 1.48, "C5–C7": 1.43, "Al1–N14": 1.78, "C10–N14": 1.45, "N14–C15": 1.45}, "bader_charge_e": 0.55, "bader_charges_e": {"Al1": 2.02, "C2": -0.53, "C5": -0.1, "C7": -0.14, "C10": 0.35, "N14": -1.43, "C15": 0.35}, "work_function_eV": {"clean": 5.22, "with_it": 4.42}, "d_band_centre_of_the_bonded_atoms_when_clean_eV": -1.69, "largest_move_of_a_slab_atom_Å": 0.15, "wavenumbers_cm-1": "59i 37 42 52 117 136 146 162 175 197 238 262 279 295 377 383 432 481 558 660 798 887 920 952 971 977 996 1056 1076 1122 1150 1160 1173 1263 1323 1387 1396 1420 1422 1425 1430 1449 1468 2858 2863 2887 2895 2898 2946 2972 2977 2977 2985 3048", "structure_Å": "Al1 0.00 0.00 1.76; C2 2.45 -1.72 2.09; H3 1.79 -1.36 2.90; H4 2.63 -2.80 2.23; C5 3.72 -0.96 1.97; H6 3.67 0.09 2.28; C7 5.01 -1.57 2.01; H8 5.08 -2.62 2.33; H9 5.85 -0.96 2.35; C10 -1.09 -0.73 4.29; H11 -1.54 -1.50 3.64; H12 -0.50 -1.25 5.07; H13 -1.92 -0.20 4.80; N14 -0.27 0.18 3.51; C15 0.33 1.23 4.31; H16 -0.43 1.84 4.82; H17 1.00 0.81 5.09; H18 0.94 1.90 3.67; Al(s) -1.71 1.26 -0.10; Al(s) 1.81 -1.33 0.10; Ir(s) 0.94 1.18 -0.18; Ir(s) -0.82 -1.27 -0.18; Ir(s) 4.49 -1.24 -0.12"}}, "run_times": ["a search for a fragment's poses with the learned potential PET-MAD (82 atoms): 541 s on 16 vCPUs (AMD EPYC).", "a search for a step's saddles with the learned potential PET-MAD (82 atoms): 724 s on 16 vCPUs (Intel Xeon).", "rev-vdW-DF2 search for a saddle and its ends in our DFT code, with the learned potential PET-MAD choosing the steps (82 atoms): 338 s on 16 vCPUs (AMD EPYC).", "rev-vdW-DF2 relaxation of a slab in our DFT code (64 atoms): 18 s on 16 vCPUs (AMD EPYC).", "rev-vdW-DF2 single point on a slab in our DFT code, with a search for lower electronic states, 3 runs (64 to 82 atoms): 13 to 223 s each on 16 vCPUs (AMD EPYC).", "r²SCAN+rVV10 single point on a slab in our DFT code, with a search for lower electronic states, 2 runs (64 to 82 atoms): 79 to 111 s each on 16 vCPUs (AMD EPYC).", "optB88-vdW single point on a slab in our DFT code, with a search for lower electronic states, 2 runs (64 to 82 atoms): 30 to 91 s each on 16 vCPUs (AMD EPYC, Intel Xeon).", "RPBE single point on a slab in our DFT code, with a search for lower electronic states, 2 runs (64 to 82 atoms): 19 to 80 s each on 16 vCPUs (AMD EPYC, Intel Xeon).", "searches for saddles and their ends with a learned potential, and not DFT (82 atoms): 30 s on one shared H100.", "rev-vdW-DF2 force constants of an adsorbate by finite differences in our DFT code, 3 runs (82 atoms): 388 to 424 s each on 16 vCPUs (AMD EPYC)."]}